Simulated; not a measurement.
{"formula": "ZrNiPtZn", "space_group": "F-43m", "property": "plasma frequency and Fermi velocity", "method": {"name": "r²SCAN", "program": "The DFT code and BoltzTraP2 26.3.1", "known_error": "In our tests on 28 metals, its plasma frequencies missed the measured ones by 13% in the median and were mostly too high, most of all in the magnets Fe and FeSn, at 1.7 and 2.6 times the measured."}, "notes": ["BoltzTraP2 interpolated the bands from 169 irreducible k-points. The sums over the Fermi surface are at 300 K, without spin–orbit coupling, averaged over magnetic domains. The plasma frequency is Drude's, unscreened. All electrons are taken to have one mean free path λ, which isn't calculated. Correlations that make electrons heavier are left out.", "These are the figures of the magnetic order that is given, and can change much with that order."], "caution": "The crystal's structure or ground state is in some doubt; see the notes after the results.", "values": {"plasma_frequency_eV": 3.12, "rms_fermi_velocity_1e5_m_per_s": 3.76, "resistivity_times_mean_free_path_1e-16_ohm_m2": 19.8}, "structure": {"cell": {"a": 6.26}, "sites": [["Zr", "4a", 0, 0, 0], ["Ni", "4c", 0.25, 0.25, 0.25], ["Pt", "4d", 0.75, 0.75, 0.75], ["Zn", "4b", 0.5, 0.5, 0.5]], "relaxed_in": "r²SCAN", "starting_structure": "a calculated one from the Open Quantum Materials Database"}, "ground_state": {"method": "r²SCAN", "program": "dft", "energy_above_hull_meV_per_atom": 82, "magnetic_order": "antiferromagnetic"}, "notes_on_the_results": {"notes": ["On their own k-mesh, these sums have 0.40 states per eV and atom at the Fermi level.", "The remaining notes are on the crystal's structure and ground state.", "Only some starts reach its moments, and DFT often gives such a metal moments that the real one lacks, so this one's may not be real."]}, "run_times": {"this_property": ["r²SCAN single point with band energies, 3 runs (8 atoms, 1,728 k-points, spin-polarised): from 27 s (bands at 169 k-points) to 50 s (bands at 320 k-points) on 16 vCPUs, summing to 1.8 min.", "BoltzTraP2, band interpolation and Boltzmann transport, 2 runs (8 atoms, 10 bands): 4 s (88 irreducible k-points) and 5 s (169 irreducible k-points) on 4 vCPUs (AMD EPYC).", "Together these used 30 vCPU-minutes."]}}